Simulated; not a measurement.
{"formula": "TaMn8Ru3", "space_group": "P3m1", "property": "Bader charges", "method": {"name": "r²SCAN, with Bader's analysis of the density", "program": "our DFT code", "known_error": "In our tests on over 100 crystals, our DFT code's and VASP's mean charges of an element differed by 0.01 e in the median, and by about 0.3 e at most, in perchlorates, where our DFT code's match a calculation with all the electrons."}, "notes": ["Sites are numbered by element in the order of the structure's list, and are given only where an element's atoms differ by 0.05 e or more.", "A range is over the atoms of one site, which the magnetic order or its distortion makes unlike.", "A Bader charge is not an oxidation state: in a salt it's usually smaller, and in an alloy it also counts how the atoms share the space.", "Our own script averages the atoms' charges, and gives any maximum of the density on a bond between two like atoms of a non-metal or metalloid to those atoms.", "Electrons between the atoms, as in an electride, count as an atom's unless the density has a maximum there.", "The values leave out spin–orbit coupling.", "The remaining notes are on the crystal's structure and ground state.", "A non-collinear magnetic order, of which none was calculated, may be lower.", "r²SCAN can give a metal moments that are too large, or that the real one lacks, and can choose the wrong order."], "caution": "The crystal's structure or ground state is in some doubt; see the notes after the results.", "structure": {"cell": {"a": 4.834, "c": 7.801}, "sites": [["Ta", "1a", 0, 0, 0], ["Mn", "1b", "1/3", "2/3", 0.0677], ["Mn", "1b", "1/3", "2/3", 0.5684], ["Mn", "3d", 0.1598, 0.8402, 0.3217], ["Mn", "3d", 0.5074, 0.4926, 0.813], ["Ru", "1a", 0, 0, 0.6459], ["Ru", "1c", "2/3", "1/3", 0.1354], ["Ru", "1c", "2/3", "1/3", 0.4975]], "relaxed_in": "r²SCAN", "starting_structure": "a calculated one from the Alexandria database"}, "values": {"mean_charges_e": {"Ta": 1.02, "Mn": 0.11, "Ru": -0.63}, "charges_of_unlike_sites_e": {"Mn1": -0.05, "Mn2": 0.19, "Mn3": {"from": 0.12, "to": 0.24}, "Mn4": {"from": 0.07, "to": 0.14}, "Ru1": -0.65, "Ru2": -0.73, "Ru3": -0.52}, "mean_basin_volumes_Å3": {"Ta": 14.6, "Mn": 11.3, "Ru": 17.6}}, "ground_state": {"method": "r²SCAN", "program": "our DFT code", "energy_above_hull_meV_per_atom": 196, "magnetic_order": "antiferromagnetic"}, "notes_on_the_results": {"notes": ["The remaining notes are on the crystal's structure and ground state.", "In its magnetic order, a distortion strains the crystal by up to 0.7% and shifts atoms by up to 0.08 Å, which is averaged out in the structure that is given."]}, "run_times": {"this_property": ["Our DFT code, r²SCAN single point with Bader charges (24 atoms, 294 k-points, spin-polarised): 6.4 min on 16 vCPUs (AMD EPYC)."]}}